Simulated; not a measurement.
{"formula": "La3Cu2Si4", "space_group": "C2/m", "property": "plasma frequency and Fermi velocity", "method": {"name": "r²SCAN", "program": "The DFT code and BoltzTraP2 26.3.1", "known_error": "In our tests on 28 metals, its plasma frequencies missed the measured ones by 13% in the median and were mostly too high, most of all in the magnets Fe and FeSn, at 1.7 and 2.6 times the measured."}, "notes": ["BoltzTraP2 interpolated the bands from 2393 irreducible k-points. The sums over the Fermi surface are at 300 K, without spin–orbit coupling. The plasma frequency is Drude's, unscreened. All electrons are taken to have one mean free path λ, which isn't calculated. Correlations that make electrons heavier are left out."], "values": {"plasma_frequency_eV": 2.72, "rms_fermi_velocity_1e5_m_per_s": 3.46, "resistivity_times_mean_free_path_1e-16_ohm_m2": 25.7, "lowest_plasma_frequency_eV": 1.7, "highest_plasma_frequency_eV": 3.16, "resistivity_times_mean_free_path_along_best_axis_1e-16_ohm_m2": 20.4, "resistivity_times_mean_free_path_along_worst_axis_1e-16_ohm_m2": 51.7}, "structure": {"cell": {"a": 11.285, "b": 4.139, "c": 8.352, "beta": 97.56}, "sites": [["La", "2a", 0, 0, 0], ["La", "4i", 0.3378, 0, 0.3332], ["Cu", "4i", 0.3894, 0, 0.7193], ["Si", "4i", 0.0587, 0, 0.3874], ["Si", "4i", 0.2818, 0, 0.94]], "relaxed_in": "r²SCAN", "starting_structure": "a calculated one from the Alexandria database"}, "ground_state": {"method": "r²SCAN", "program": "dft", "energy_above_hull_meV_per_atom": 0, "magnetic_order": "none"}, "notes_on_the_results": {"notes": ["The plasma frequency is 3.16 eV along b, 3.04 at 11° from [10−1] and 1.70 at 6° from [101], with a root mean square of 2.72. On their own k-mesh, these sums have 0.51 states per eV and atom at the Fermi level.", "The resistivity times λ is 20.4 × 10⁻¹⁶ Ω m² along b, 20.6 at 11° from [10−1] and 51.7 at 6° from [101], with a harmonic mean of 25.7."]}, "run_times": {"this_property": ["r²SCAN single point with band energies, 8 runs (9 atoms, 240 k-points): from 9 s (bands at 319 k-points) to 36 s (bands at 1,196 k-points) on 16 vCPUs (AMD EPYC), summing to 3.0 min.", "BoltzTraP2, band interpolation and Boltzmann transport, 4 runs (9 atoms, 5 bands): from 2 s (112 irreducible k-points) to 24 s (2,393 irreducible k-points) on 4 vCPUs (AMD EPYC), summing to 34 s.", "Together these used 49 vCPU-minutes."]}}